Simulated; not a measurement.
{"material": "amorphous SiO₂/largely crystalline HfO₂ with an oxide layer of Mo, at 10.9×10¹⁴ cations/cm²", "family": "thinner and thicker dipole layers between amorphous silica and largely crystalline hafnia", "design": {"dopant": "Mo", "codopant": null, "share": 50, "cations": 12}, "added_cations_1e14_per_cm2": {"Mo": 10.88}, "method": "Learned potentials made this structure. NEP89 quenched the two films, and PET-MAD relaxed them, and then, with every mass set to 25 u, melted the middle of the stack at 5000 K, held it at 3200 K for 4.5 ps, cooled it to 1400 K in 9 ps and then to 100 K, and relaxed it. r²SCAN at 500 eV (PAW, Γ point, dipole correction) then relaxed it for up to 12 steps, towards 0.12 eV/Å. Atoms tagged 0 stayed where the potentials put them, and those tagged 2 moved as one body. The undoped stacks' and crystalline oxides' values were calculated beforehand in the DFT code, with the same PAW files. A threshold shift is the vacuum step of a blank, which is the same stack with a layer of HfO₂, less this stack's. The blank's layer has as many cations as this one. What HSE06 adds to the blank is taken from a blank with eight. No cell was tested for whether bonds still join the silica to the hafnia.", "check_against_measurements": "At this dose the method failed its check. With La, Al and Y, mean shifts from the blank were 0.37 V off, where predicting no shift gives 0.29, though the three came out in the measured order. From the stack with no layer, which wasn't the check's zero, they were 0.20 V off. The measured values were interpolated or scaled from other doses, and the other elements and quantities are unchecked at this one. No measured shift was compared for Mo.", "limits": "There is no silicon channel, gate metal or fixed charge, and the layer was put at the interface by hand. The potentials have no explicit long-range electrostatics. PET-MAD's energies favour large dipoles more than r²SCAN's do, so it probably exaggerates differences between layers. The slab's free faces can set its gap. The melt's height is fixed by an assumed volume for each oxide, which the added thickness mostly repeats.", "note": "This is one small glass. Its step scatters from glass to glass by 0.6 to 1.2 V, depending on the layer, so only the mean of many is a prediction. A state's shares are as the DFT code divides it among the atoms, and another division would give other shares.", "zero_of_the_shifts": "The blank only adds HfO₂ to HfO₂, which should shift nothing, yet its vacuum step lies 0.41 ± 0.05 V from that of the stack with no layer, for an unknown cause. So the zero of these shifts is unsure by about that much, and those from the blank were mostly more negative than the measured ones.", "threshold_shift_of_all_cells_V": {"mean": -0.455, "standard_error": 0.092, "cells": 126, "mean_from_the_stack_with_no_layer": -0.041}, "r2SCAN": {"vacuum_step_hafnia_less_silica_eV": -0.176, "slab_gap_eV": 1.576, "highest_filled_state_shares": {"O": 0.95, "Si": 0.0, "Hf": 0.05, "Mo": 0.01}, "lowest_empty_state_shares": {"O": 0.36, "Si": 0.01, "Hf": 0.0, "Mo": 0.63}, "threshold_shift_V": -0.966, "largest_force_left_eV_per_angstrom": 2.193, "dopants": {"Mo": {"effective_coordination_number": 3.86, "oxygen_bond_angstrom": 1.785, "share_of_its_oxygens_on_Si": 0.17, "share_of_its_oxygens_on_Hf": 0.43}}, "Si_O_Si_bridges": 44, "oxygens_on_one_Si": 8, "O_O_bonds": 0}, "structure_from_the_learned_potentials": {"cell_angstrom": [10.5, 10.5, 33.0], "elements": "O O O O O O Si O Si Si Si O O O O O Si Si Si O O O O O O Si Si Si O O O Si O O O O Si O O O O Si O O O O Si Si O O Si Si O O Si O O O O O Si Si Si Si O O O Si O O O Si O O Hf O O Hf O Hf O O O Hf O Hf O O O O Hf O Hf Hf Hf Hf O O O O O O Hf O O O Hf O Hf O O O O Hf O O Hf Hf O O O Hf O O Hf O Hf O O O Hf Hf O O O Hf Hf O O O O Hf O O O O O O O O Mo O Mo O O O O O Mo Mo O O O O Mo O O O O O Mo Mo O Mo O O Mo O O Mo O O Mo O O O O Mo O O O O", "tags": "101110011011010001010010011000100001011110010000100011110011111001010101211122122221221112212111211211222111121122221212211221122111221221112221111111111111111111111111111111111111111111111111", "positions_angstrom": [[7.975, 2.553, 9.925], [5.072, 6.774, 6.447], [5.853, 5.744, 9.753], [8.361, 4.44, 11.823], [2.243, 8.571, 11.418], [7.881, 7.636, 6.11], [1.552, 8.604, 6.452], [8.6, 10.181, 18.404], [4.277, 5.403, 9.696], [4.148, 9.952, 6.285], [6.987, 9.739, 10.971], [3.646, 6.694, 10.408], [2.979, 3.093, 6.354], [5.992, 0.256, 11.723], [3.766, 5.393, 8.177], [9.77, 1.144, 8.542], [4.413, 2.364, 6.586], [3.808, 8.705, 14.441], [8.202, 1.289, 8.945], [3.929, 4.01, 10.467], [1.189, 4.68, 7.936], [5.832, 3.13, 6.278], [3.809, 6.227, 18.099], [2.469, 7.542, 7.317], [9.342, 5.638, 5.389], [2.169, 7.028, 10.958], [5.032, 0.786, 12.911], [9.357, 4.074, 5.835], [6.7, 7.83, 8.301], [0.802, 9.751, 7.316], [1.127, 6.691, 9.775], [0.252, 5.694, 8.797], [4.373, 0.968, 5.737], [9.897, 6.681, 7.796], [2.63, 5.498, 5.854], [8.112, 6.7, 10.237], [3.447, 0.871, 8.739], [8.153, 1.834, 12.435], [0.743, 10.017, 9.986], [6.121, 3.322, 11.667], [9.808, 6.647, 12.052], [7.42, 2.819, 6.557], [1.883, 1.278, 8.555], [4.229, 4.68, 12.956], [0.444, 3.66, 5.747], [4.423, 2.023, 8.174], [1.805, 4.212, 6.479], [0.62, 0.262, 8.555], [4.426, 8.406, 15.925], [3.784, 10.035, 7.877], [9.432, 7.019, 6.256], [6.34, 7.835, 6.724], [6.161, 8.369, 10.691], [9.898, 4.88, 9.88], [6.66, 7.146, 9.747], [2.057, 6.107, 12.303], [8.34, 2.939, 5.149], [7.462, 1.465, 7.491], [4.017, 7.348, 13.573], [3.341, 0.304, 10.298], [4.552, 3.494, 11.896], [9.041, 5.644, 11.021], [3.27, 5.918, 13.376], [3.541, 6.37, 6.902], [8.438, 3.956, 7.233], [7.559, 10.467, 9.635], [2.795, 9.296, 5.579], [7.677, 3.03, 11.444], [5.598, 9.187, 6.16], [8.126, 10.268, 14.301], [0.24, 7.899, 5.713], [2.009, 10.112, 11.003], [7.735, 3.196, 25.832], [2.479, 8.716, 18.093], [3.191, 5.082, 21.06], [8.381, 6.184, 21.62], [7.734, 10.197, 25.833], [3.896, 1.442, 26.33], [7.463, 8.523, 20.13], [1.231, 6.691, 27.425], [7.778, 1.444, 27.79], [10.263, 6.693, 26.031], [10.262, 3.193, 26.033], [5.92, 3.265, 23.84], [2.525, 4.942, 27.801], [1.231, 3.191, 27.425], [1.181, 3.02, 18.933], [0.147, 10.253, 21.462], [7.848, 3.214, 22.898], [7.778, 4.944, 27.788], [6.485, 3.191, 27.419], [8.912, 8.663, 24.14], [9.148, 4.942, 26.317], [9.773, 3.306, 23.521], [4.807, 6.538, 23.466], [10.275, 6.573, 20.535], [0.085, 1.442, 27.846], [9.184, 5.098, 24.239], [6.346, 10.402, 17.516], [5.339, 1.441, 27.851], [5.599, 3.352, 21.899], [10.231, 8.322, 19.602], [1.231, 10.191, 27.426], [0.084, 4.943, 27.847], [2.485, 6.695, 25.844], [6.607, 5.398, 23.421], [9.771, 3.276, 19.784], [9.591, 5.167, 19.378], [7.277, 1.65, 21.517], [10.261, 10.192, 26.034], [1.131, 9.111, 23.983], [6.245, 1.185, 23.451], [5.009, 10.192, 26.038], [6.485, 6.691, 27.419], [2.526, 1.445, 27.802], [5.338, 8.441, 27.85], [10.142, 10.296, 23.354], [9.148, 1.442, 26.318], [9.282, 1.411, 24.242], [2.483, 3.196, 25.842], [7.736, 6.696, 25.832], [6.77, 4.905, 21.15], [10.317, 3.419, 21.675], [2.526, 8.444, 27.799], [3.898, 8.442, 26.328], [6.414, 8.004, 23.512], [7.019, 9.885, 23.883], [5.338, 4.942, 27.85], [7.777, 8.443, 27.787], [3.925, 1.98, 24.185], [8.208, 6.715, 23.547], [7.216, 1.45, 18.334], [0.084, 8.441, 27.847], [5.009, 3.192, 26.038], [5.978, 3.044, 17.766], [6.485, 10.191, 27.42], [9.149, 8.442, 26.317], [1.626, 5.885, 20.327], [0.312, 7.104, 22.503], [4.332, 4.693, 24.238], [5.01, 6.691, 26.036], [3.896, 4.941, 26.329], [2.483, 10.198, 25.843], [1.172, 1.523, 23.488], [2.796, 3.327, 22.015], [7.728, 1.866, 16.071], [3.412, 3.83, 16.994], [2.583, 1.354, 14.79], [3.37, 1.249, 18.246], [0.763, 0.312, 18.789], [5.256, 4.691, 17.798], [8.178, 10.398, 22.392], [7.048, 8.896, 18.492], [1.575, 0.418, 12.347], [6.204, 5.368, 19.176], [1.158, 6.56, 17.118], [9.049, 2.599, 17.899], [9.022, 3.009, 14.424], [10.038, 10.146, 19.697], [9.118, 8.112, 13.011], [8.964, 1.282, 20.218], [5.749, 5.446, 16.387], [3.912, 3.803, 19.584], [4.969, 6.034, 21.461], [1.995, 7.891, 22.967], [2.451, 8.648, 21.544], [10.434, 8.959, 13.711], [7.97, 7.561, 14.104], [4.387, 9.97, 13.592], [5.986, 1.518, 14.032], [2.878, 2.851, 18.395], [3.911, 7.969, 17.686], [7.504, 7.625, 17.48], [2.35, 2.826, 23.665], [7.695, 3.356, 20.246], [0.016, 0.812, 14.968], [1.041, 5.587, 15.751], [3.689, 8.173, 24.072], [6.251, 1.025, 20.012], [7.811, 1.415, 14.275], [2.252, 9.096, 14.744], [2.832, 6.161, 22.796], [1.449, 0.242, 14.23], [8.316, 9.281, 11.799], [10.398, 6.299, 14.733], [4.07, 2.008, 12.39], [1.212, 4.161, 23.962], [9.118, 3.406, 16.211], [5.104, 8.553, 18.855], [8.308, 4.85, 16.384], [0.439, 3.866, 16.241], [2.651, 5.541, 14.832]]}, "structure_after_r2SCAN": {"cell_angstrom": [10.5, 10.5, 33.0], "elements": "O O O O O O Si O Si Si Si O O O O O Si Si Si O O O O O O Si Si Si O O O Si O O O O Si O O O O Si O O O O Si Si O O Si Si O O Si O O O O O Si Si Si Si O O O Si O O O Si O O Hf O O Hf O Hf O O O Hf O Hf O O O O Hf O Hf Hf Hf Hf O O O O O O Hf O O O Hf O Hf O O O O Hf O O Hf Hf O O O Hf O O Hf O Hf O O O Hf Hf O O O Hf Hf O O O O Hf O O O O O O O O Mo O Mo O O O O O Mo Mo O O O O Mo O O O O O Mo Mo O Mo O O Mo O O Mo O O Mo O O O O Mo O O O O", "tags": "101110011011010001010010011000100001011110010000100011110011111001010101211122122221221112212111211211222111121122221212211221122111221221112221111111111111111111111111111111111111111111111111", "positions_angstrom": [[8.06, 2.537, 9.961], [5.072, 6.774, 6.447], [5.884, 5.765, 9.748], [8.369, 4.484, 11.845], [2.258, 8.593, 11.401], [7.881, 7.636, 6.11], [1.552, 8.604, 6.452], [8.561, 10.793, 18.838], [4.308, 5.416, 9.688], [4.148, 9.952, 6.285], [6.97, 9.782, 11.007], [3.679, 6.732, 10.357], [2.979, 3.093, 6.354], [6.017, 0.321, 11.768], [3.766, 5.393, 8.177], [9.77, 1.144, 8.542], [4.413, 2.364, 6.586], [3.824, 8.761, 14.51], [8.202, 1.289, 8.945], [3.968, 4.01, 10.436], [1.189, 4.68, 7.936], [5.832, 3.13, 6.278], [3.895, 6.576, 19.028], [2.469, 7.542, 7.317], [9.342, 5.638, 5.389], [2.207, 7.056, 10.929], [5.105, 0.851, 13.006], [9.357, 4.074, 5.835], [6.7, 7.83, 8.301], [0.802, 9.751, 7.316], [1.146, 6.689, 9.766], [0.252, 5.694, 8.797], [4.373, 0.968, 5.737], [9.897, 6.681, 7.796], [2.63, 5.498, 5.854], [8.122, 6.767, 10.295], [3.447, 0.871, 8.739], [8.249, 1.942, 12.559], [0.751, 10.023, 9.983], [6.178, 3.28, 11.581], [9.847, 6.652, 12.11], [7.42, 2.819, 6.557], [1.883, 1.278, 8.555], [4.423, 4.786, 12.835], [0.444, 3.66, 5.747], [4.423, 2.023, 8.174], [1.805, 4.212, 6.479], [0.62, 0.262, 8.555], [4.243, 8.508, 16.037], [3.784, 10.035, 7.877], [9.432, 7.019, 6.256], [6.34, 7.835, 6.724], [6.148, 8.416, 10.684], [9.881, 4.92, 9.892], [6.669, 7.18, 9.766], [2.151, 6.131, 12.272], [8.34, 2.939, 5.149], [7.462, 1.465, 7.491], [4.045, 7.382, 13.652], [3.36, 0.308, 10.286], [4.628, 3.501, 11.856], [9.052, 5.69, 11.056], [3.386, 5.936, 13.316], [3.541, 6.37, 6.902], [8.438, 3.956, 7.233], [7.555, 10.477, 9.655], [2.795, 9.296, 5.579], [7.752, 3.038, 11.475], [5.598, 9.187, 6.16], [8.195, 10.486, 14.538], [0.24, 7.899, 5.713], [2.021, 10.136, 10.999], [7.918, 3.952, 26.032], [2.614, 9.108, 18.408], [3.438, 5.939, 20.992], [8.526, 6.867, 21.914], [7.917, 10.953, 26.033], [4.079, 2.198, 26.529], [7.326, 8.808, 20.179], [1.414, 7.448, 27.624], [7.962, 2.2, 27.989], [10.446, 7.45, 26.23], [10.445, 3.949, 26.232], [6.087, 3.962, 24.083], [2.709, 5.698, 28.0], [1.414, 3.948, 27.625], [1.246, 3.468, 19.222], [0.453, 11.022, 21.717], [8.064, 3.953, 23.071], [7.961, 5.7, 27.988], [6.668, 3.947, 27.619], [9.104, 9.404, 24.358], [9.331, 5.699, 26.517], [10.047, 4.088, 23.669], [4.968, 7.256, 23.626], [10.335, 7.149, 20.824], [0.268, 2.198, 28.045], [9.378, 5.821, 24.449], [6.368, 10.871, 17.711], [5.522, 2.197, 28.05], [5.802, 4.0, 22.147], [10.211, 8.975, 20.069], [1.414, 10.947, 27.625], [0.267, 5.699, 28.046], [2.668, 7.451, 26.043], [6.764, 6.079, 23.714], [9.845, 3.995, 19.919], [9.685, 5.876, 19.458], [7.468, 2.352, 21.756], [10.444, 10.948, 26.234], [1.351, 9.876, 24.171], [6.477, 1.896, 23.681], [5.192, 10.948, 26.237], [6.668, 7.447, 27.618], [2.709, 2.201, 28.002], [5.521, 9.197, 28.05], [10.371, 11.048, 23.601], [9.332, 2.198, 26.517], [9.494, 2.175, 24.427], [2.666, 3.952, 26.042], [7.919, 7.452, 26.032], [6.988, 5.553, 21.469], [10.367, 4.51, 21.775], [2.709, 9.2, 27.999], [4.081, 9.198, 26.528], [6.592, 8.722, 23.716], [7.234, 10.586, 24.082], [5.521, 5.698, 28.05], [7.96, 9.199, 27.987], [4.108, 2.765, 24.365], [8.359, 7.434, 23.821], [7.156, 1.958, 18.501], [0.267, 9.197, 28.047], [5.192, 3.948, 26.237], [5.973, 3.561, 17.882], [6.668, 10.947, 27.619], [9.332, 9.198, 26.517], [1.661, 6.526, 20.548], [0.511, 7.812, 22.74], [4.426, 5.423, 24.423], [5.193, 7.447, 26.236], [4.079, 5.698, 26.529], [2.666, 10.954, 26.043], [1.328, 2.504, 23.567], [3.023, 4.264, 22.183], [7.733, 2.225, 16.181], [3.34, 4.391, 17.296], [2.735, 1.407, 14.734], [3.427, 1.725, 18.408], [0.761, 0.775, 18.986], [5.294, 5.2, 18.22], [8.402, 11.07, 22.574], [7.205, 9.376, 18.609], [1.605, 0.494, 12.302], [6.436, 5.827, 19.421], [2.149, 6.939, 17.048], [8.964, 3.149, 18.046], [9.184, 3.182, 14.577], [10.139, 10.78, 20.075], [9.17, 8.169, 13.034], [9.229, 2.005, 20.551], [5.402, 6.205, 16.838], [4.085, 4.184, 19.839], [5.268, 6.719, 21.642], [2.169, 8.626, 23.124], [2.598, 9.411, 21.709], [10.439, 9.106, 13.647], [8.151, 7.646, 14.256], [4.522, 10.007, 13.699], [6.064, 1.644, 14.078], [2.943, 3.317, 18.676], [3.82, 8.113, 17.867], [7.903, 8.242, 17.562], [2.597, 3.754, 23.822], [7.852, 4.001, 20.462], [0.149, 0.919, 15.005], [1.454, 5.812, 15.909], [3.86, 8.878, 24.249], [6.405, 1.666, 20.274], [7.888, 1.622, 14.431], [2.241, 9.152, 14.596], [3.09, 6.96, 22.782], [1.532, 0.354, 14.201], [8.262, 9.315, 11.884], [10.835, 6.682, 14.995], [4.128, 2.052, 12.432], [1.414, 5.044, 24.166], [9.103, 3.796, 16.312], [5.251, 8.814, 18.56], [8.157, 5.169, 16.247], [0.422, 4.362, 16.55], [2.766, 5.286, 14.69]]}, "run_times": ["melt and quench of 2 cells with the learned potential PET-MAD, 64 runs (192 atoms): 2,609 to 7,186 s each on 4 vCPUs (AMD EPYC, Intel Xeon).", "r²SCAN relaxation, 127 runs (192 atoms): 134 to 1,825 s each on 16 vCPUs (AMD EPYC, Intel Xeon).", "HSE06 single point, 4 runs (192 atoms): 673 to 874 s each on 16 vCPUs (AMD EPYC)."]}